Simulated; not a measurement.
{"molecule": "GaHEt2", "what": "The cross section and rate for the ionisation of diethylhydridogallium by electrons, with its polarisability, in the gas", "formula": "C4H11Ga", "ligands": {"Et": "ethyl"}, "about": "Each species is calculated as one molecule in vacuum, in its lowest form found. Molecules are chosen to fill series, and some have never been made.", "series": ["The ions of MHEt2, in the gas", "The ions of GaEt2X, in the gas", "The ions of GaHX2, in the gas", "The ions of GaH₃₋ₙEtₙ, in the gas", "The ions of GaHEtₙ, in the gas"], "method": {"structure": "The lowest form found of the neutral, a singlet, from starts that the learned potential OrbMol-v2 proposed. It was relaxed in ωB97X-D3(BJ), in PySCF.", "cross_section": "The binary-encounter-Bethe (BEB) model of Kim and Rudd (Phys. Rev. A 50, 3954), a formula with no fitted constant, on the binding and kinetic energies of Hartree–Fock orbitals from PySCF 2.15.1. Those are in def2-TZVP. The level with the largest share (100%) of the orbital that ωB97X-D3(BJ)'s ion lacks is moved to ωB97M-V's vertical ionisation energy, as is any that lies above that, and the others keep Hartree–Fock's energies, which are often too deep. The rates depend strongly on those levels, so they're rougher than the peak. It's the total over all the ions that a collision gives, but leaves out excitation followed by autoionisation. Orbitals of like energies are listed together. Atoms beyond Ne have that basis uncontracted, and SBKJC core potentials, after Huo and Kim (Chem. Phys. Lett. 319, 576). Ionisation from those cores is left out.", "on_G₀W₀'s_levels": "The same sum, on ωB97X-D3(BJ)'s orbitals in that basis, with their binding energies from PySCF's G₀W₀ (density-fitted, by analytic continuation), and with no level moved. Each estimates a band of the photoelectron spectrum, without spin–orbit coupling, though beyond about 20 eV a real band often breaks up into satellites. Levels that DFT puts deeper than 40 eV only keep DFT's energies, and are marked so. A level's make-up is Löwdin's, in the free atoms' orbitals.", "dipole_and_polarisability": "ωB97M-V without its VV10 term, in PySCF, with all electrons in x2c-TZVPPall and diffuse functions. The polarisability is the electronic part alone, from the dipole in small static fields."}, "checks_against_measurements": ["On 13 measured peak cross sections of main-group molecules (etchants, CO2 and halides of Si, Ga, Ge and Sn), BEB on Hartree–Fock's levels is off by a mean of 1.54 Å² (20.6%), and it misses the limits that were set beforehand (20% in values, 50% in their differences, and 85% of those with the right sign). Its mean signed error is -9.8%, and its largest is 3.71 Å². Its differences between related molecules are 38% off, and 10 of the 11 that are clearly not zero have the right sign. On those 13, BEB on G₀W₀'s levels is off by 22.7%, and misses the limits too. On 7 more (alcohols, oxides of nitrogen and C2H2), which are too few to judge, the two are off by 12.5% and 20.6%, or 16.1% and 19.5% with a rough value for SiMe4.", "The rates, and the cross sections away from the peak, aren't checked.", "On 240 measured photoelectron bands up to 20 eV, of 50 small closed-shell molecules with no metal (matched in order), G₀W₀ is off by a mean of 0.24 eV (1.6%) and at most 1.0 eV, which passes the limit of 3% that was set beforehand. On 58 measured first bands of closed shells, many with heavy atoms, G₀W₀ is off by a mean of 0.15 eV (1.3%) and at most 0.5 eV, which passes the limit of 3% that was set beforehand. Radicals' aren't checked.", "On 16 measured polarisabilities (of hydrides, halides, three metallocenes and OsO4), ωB97M-V is off by a mean of 0.31 Å³ (3.6%), which passes the limit of 6% that was set beforehand, as do its trends. It had no case like this one, so this counts as unchecked."], "vertical_ionisation_energy_eV": {"ωB97M-V": 9.13, "PBE0-D3(BJ)": 8.87, "r²SCAN-D4": 8.71, "B2GP-PLYP-D3(BJ)": 9.07, "CCSD(T)": 9.23}, "Hartree–Fock_orbitals_[binding_eV,kinetic_eV,electrons]": [[9.8, 35.4, 2, "moved to the ionisation energy"], [10.5, 28.4, 2], [13.1, 27.7, 4], [13.5, 28.8, 2], [13.7, 32.0, 2], [14.2, 27.3, 2], [15.4, 25.6, 2], [16.1, 23.7, 6], [22.4, 34.9, 4], [27.2, 39.0, 4], [31.2, 348.0, 10], [122.4, 166.8, 6], [178.4, 88.6, 2], [305.0, 435.9, 8]], "BEB_cross_section_Å²": {"10 eV": 0.133, "12 eV": 0.639, "15 eV": 1.94, "20 eV": 5.3, "30 eV": 10.1, "50 eV": 14.0, "70 eV": 14.8, "100 eV": 14.3, "200 eV": 11.4, "500 eV": 6.82, "1000 eV": 4.2}, "its_peak": {"eV": 73, "Å²": 14.8}, "BEB_rate_coefficient_for_Maxwellian_electrons_m³_per_s": {"kT = 2 eV": {"value": 3.6e-16, "with_the_methods'_highest_and_lowest_ionisation_energies": [3.5e-16, 4.2e-16]}, "kT = 3 eV": {"value": 2.9e-15, "with_the_methods'_highest_and_lowest_ionisation_energies": [2.8e-15, 3.2e-15]}, "kT = 5 eV": {"value": 1.9e-14, "with_the_methods'_highest_and_lowest_ionisation_energies": [1.9e-14, 2e-14]}, "kT = 10 eV": {"value": 1e-13, "with_the_methods'_highest_and_lowest_ionisation_energies": [1e-13, 1e-13]}}, "on_G₀W₀'s_levels": {"G₀W₀_levels_[binding_eV,kinetic_eV,electrons,make-up]": [[9.4, 37.5, 2, "68% C 2p"], [10.0, 30.7, 2, "40% H 1s, 33% C 2p"], [12.4, 28.5, 4, "51% C 2p, 46% H 1s"], [12.8, 31.7, 4, "68% C 2p, 26% H 1s"], [13.5, 28.2, 2, "55% C 2p, 28% H 1s"], [14.5, 26.5, 2, "66% C 2p, 28% H 1s"], [15.1, 24.5, 6, "60% C 2p, 28% H 1s"], [20.0, 38.3, 4, "37% C 2s, 36% H 1s"], [23.8, 81.4, 4, "50% C 2s, 25% H 1s"], [25.5, 331.6, 10, "94% Ga 3d"], [104.6, 165.7, 6, "100% Ga 3p", "DFT's"], [155.5, 87.9, 2, "99% Ga 3s", "DFT's"], [279.2, 435.5, 8, "99% C 1s", "DFT's"]], "BEB_cross_section_Å²": {"10 eV": 0.0893, "12 eV": 0.646, "15 eV": 2.3, "20 eV": 6.07, "30 eV": 11.3, "50 eV": 15.3, "70 eV": 16.0, "100 eV": 15.5, "200 eV": 12.3, "500 eV": 7.42, "1000 eV": 4.59}, "its_peak": {"eV": 72, "Å²": 16.0}, "BEB_rate_coefficient_for_Maxwellian_electrons_m³_per_s": {"kT = 2 eV": 4e-16, "kT = 3 eV": 3.3e-15, "kT = 5 eV": 2.2e-14, "kT = 10 eV": 1.1e-13}, "agreement": "Its first level, at 9.36 eV, is 2% above ωB97M-V's vertical ionisation energy. Its peak is 8% above that on Hartree–Fock's levels, and its rate at kT = 3 eV is 14% above theirs."}, "in_ωB97M-V": {"dipole_moment_D": 0.64, "mean_polarisability_Å³": 12.2}, "atoms_in_ωB97X-D3(BJ)_Å": "Ga 0.000 0.000 0.000; H -1.222 0.072 1.000; C 1.351 1.094 -2.395; C 0.123 1.279 -1.497; H 1.387 1.829 -3.217; H 1.371 0.091 -2.854; H 2.290 1.197 -1.825; H -0.808 1.203 -2.087; H 0.100 2.299 -1.072; C 1.178 -2.311 1.451; C 1.396 -1.370 0.261; H 0.231 -2.868 1.358; H 1.986 -3.056 1.552; H 1.125 -1.755 2.401; H 1.480 -1.943 -0.681; H 2.364 -0.844 0.350", "run_times": ["ωB97X-D3(BJ) relaxations of a neutral species, with its vibrations, and its single points in four functionals and with spin–orbit coupling, and its ions at that structure, its Hartree–Fock orbitals and its dipole in small fields, in PySCF (16 atoms): 330 s on 8 vCPUs (AMD EPYC).", "ωB97X-D3(BJ) single points of a neutral and its cation, with the neutral's Hartree–Fock orbitals and G0W0 levels, in PySCF (16 atoms): 99 s on 4 vCPUs (AMD EPYC)."]}